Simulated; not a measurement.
{"formula": "AgCd5Cl12", "space_group": "C2/m", "property": "electric field gradients and quadrupole couplings", "method": {"name": "r²SCAN+rVV10", "program": "dft", "known_error": "In our tests on 74 crystals, none a known magnet or with a U, 83 quadrupole couplings lay typically 10% from the measured ones, but small ones can be far off, and in four salts with nearly degenerate d orbitals Fe's Mössbauer splittings were mostly 1.6 to 3 times too large."}, "notes": ["The gradients are for atoms at rest. Vzz is the tensor's principal value of largest size. A coupling is the size of eQVzz/h, for the isotope's tabulated quadrupole moment Q (Stone, IAEA, INDC(NDS)-0833, 2021). A site's number counts its element's sites in the structure's order.", "The gradients are those of the magnetic state, whose order, uneven filling of the orbitals or slight distortion can give a site a gradient or an asymmetry that the structure's symmetry forbids. Where it makes a site's atoms differ, the largest is given. An NQR line leaves out the hyperfine field of that order, which would split it.", "The remaining notes are on the crystal's structure and ground state.", "Without a U, the gap in r²SCAN+rVV10 of a compound with moments on an open d shell can be several times too narrow.", "r²SCAN+rVV10 can choose the wrong magnetic order, or give one to a crystal that really has none."], "caution": "The crystal's structure or ground state is in some doubt; see the notes after the results.", "values": {"sites": {"Ag": {"Vzz_1e21_V_per_m2": -12.6, "asymmetry": 0.14}, "Cd1": {"Vzz_1e21_V_per_m2": 1.84, "asymmetry": 0.16}, "Cd2": {"Vzz_1e21_V_per_m2": 4.87, "asymmetry": 0.45}, "Cd3": {"Vzz_1e21_V_per_m2": 2.47, "asymmetry": 0.04}, "Cl1": {"Vzz_1e21_V_per_m2": -2.96, "asymmetry": 0.24, "Vzz_axis": "at 60° to its shortest bond (to Cd)", "isotope": "35Cl", "quadrupole_coupling_size_MHz": 5.84, "highest_NQR_line_MHz": 2.95}, "Cl2": {"Vzz_1e21_V_per_m2": -6.15, "asymmetry": 0.63, "Vzz_axis": "towards a neighbouring Ag", "isotope": "35Cl", "quadrupole_coupling_size_MHz": 12.2, "highest_NQR_line_MHz": 6.47}, "Cl3": {"Vzz_1e21_V_per_m2": 8.36, "asymmetry": 0.37, "Vzz_axis": "towards a neighbouring Ag", "isotope": "35Cl", "quadrupole_coupling_size_MHz": 16.5, "highest_NQR_line_MHz": 8.45}, "Cl4": {"Vzz_1e21_V_per_m2": -2.79, "asymmetry": 0.17, "Vzz_axis": "at 59° to its shortest bond (to Cd)", "isotope": "35Cl", "quadrupole_coupling_size_MHz": 5.5, "highest_NQR_line_MHz": 2.77}}}, "structure": {"cell": {"a": 6.711, "b": 11.319, "c": 11.911, "beta": 102.63}, "sites": [["Ag", "2a", 0, 0, 0], ["Cd", "2d", 0, 0.5, 0.5], ["Cd", "4g", 0, 0.3386, 0], ["Cd", "4h", 0, 0.1666, 0.5], ["Cl", "4i", 0.1211, 0, 0.3766], ["Cl", "4i", 0.3067, 0, 0.8678], ["Cl", "8j", 0.199, 0.1606, 0.1187], ["Cl", "8j", 0.1189, 0.3325, 0.3757]], "relaxed_in": "r²SCAN+rVV10", "starting_structure": "a calculated one from the Alexandria database"}, "ground_state": {"method": "r²SCAN+rVV10", "program": "dft", "energy_above_hull_meV_per_atom": 12, "magnetic_order": "antiferromagnetic", "kind_of_order_is_decided_in_this_method": false}, "notes_on_the_results": {"notes": ["By Löwdin's projections, Cl1's p orbital along the axis of Vzz holds 1.90 electrons, and the two across it 1.87 each on average; Cl2's p orbital along the axis of Vzz holds 1.93 electrons, and the two across it 1.86 each on average; Cl3's p orbital along the axis of Vzz holds 1.75 electrons, and the two across it 1.90 each on average. These counts move charge from anions to cations, so they compare only between sites with like neighbours, and to about 0.03 electron. In our tests an imbalance of under 0.2 electron followed the gradient poorly.", "The remaining notes are on the crystal's structure and ground state.", "The magnetic order is undecided, since the lowest states are too close to rank with confidence."]}, "run_times": {"this_property": ["r²SCAN+rVV10 single point with electric field gradients (36 atoms, 54 k-points, spin-polarised): 99 s on 16 vCPUs (Intel Xeon).", "r²SCAN+rVV10 single point (36 atoms, 54 k-points, spin-polarised): 2.4 min on 16 vCPUs (Intel Xeon).", "Together these used 64 vCPU-minutes."]}}